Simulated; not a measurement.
{"formula": "Sc6Ni18Si11", "space_group": "Immm", "property": "electric field gradients and quadrupole couplings", "method": {"name": "r²SCAN", "program": "our DFT code", "known_error": "In our tests on 74 crystals, 83 quadrupole couplings of various elements lay typically 10% from the measured ones, and within 25% four times in five, though small ones can be far off."}, "notes": ["The gradients are for atoms at rest. Vzz is the tensor's principal value of largest size. A coupling is the size of eQVzz/h, for the isotope's tabulated quadrupole moment Q (Stone, IAEA, INDC(NDS)-0833, 2021). A site's number counts its element's sites in the structure's order."], "caution": "Some of these results are doubtful; see the notes after them.", "structure": {"cell": {"a": 7.978, "b": 12.153, "c": 17.785}, "sites": [["Sc", "4i", 0, 0, 0.1298], ["Sc", "4i", 0, 0, 0.3109], ["Sc", "8l", 0, 0.3155, 0.285], ["Sc", "8n", 0.2048, 0.3176, 0], ["Ni", "4g", 0, 0.1179, 0], ["Ni", "4j", 0.5, 0, 0.0689], ["Ni", "8l", 0, 0.1724, 0.4211], ["Ni", "8l", 0, 0.4001, 0.1133], ["Ni", "8m", 0.2316, 0, 0.4244], ["Ni", "8m", 0.3324, 0, 0.2902], ["Ni", "16o", 0.1706, 0.1557, 0.2175], ["Ni", "16o", 0.2235, 0.353, 0.4162], ["Si", "2c", 0.5, 0.5, 0], ["Si", "2d", 0.5, 0, 0.5], ["Si", "4e", 0.2325, 0, 0], ["Si", "4h", 0, 0.3261, 0.5], ["Si", "8l", 0, 0.2173, 0.1167], ["Si", "8m", 0.3226, 0, 0.1684], ["Si", "16o", 0.243, 0.1679, 0.343]], "relaxed_in": "r²SCAN", "starting_structure": "a calculated one from the Materials Project"}, "values": {"sites": {"Sc1": {"Vzz_1e21_V_per_m2": -1.54, "asymmetry": 0.29, "Vzz_axis": "along b (towards a neighbouring Si)", "isotope": "45Sc", "quadrupole_coupling_size_MHz": 8.2, "highest_NQR_line_MHz": 1.74}, "Sc2": {"Vzz_1e21_V_per_m2": -1.74, "asymmetry": 0.16, "Vzz_axis": "along a (towards a neighbouring Ni)", "isotope": "45Sc", "quadrupole_coupling_size_MHz": 9.27, "highest_NQR_line_MHz": 1.98}, "Sc3": {"Vzz_1e21_V_per_m2": 3.68, "asymmetry": 0.57, "Vzz_axis": "along c", "isotope": "45Sc", "quadrupole_coupling_size_MHz": 19.6, "highest_NQR_line_MHz": 4.06}, "Sc4": {"Vzz_1e21_V_per_m2": -1.83, "asymmetry": 0.52, "Vzz_axis": "at 36° to its shortest bond (to Ni)", "isotope": "45Sc", "quadrupole_coupling_size_MHz": 9.74, "highest_NQR_line_MHz": 2.03}, "Ni1": {"Vzz_1e21_V_per_m2": -2.84, "asymmetry": 0.19, "isotope": "61Ni", "quadrupole_coupling_size_MHz": 11.1, "highest_NQR_line_MHz": 5.6}, "Ni2": {"Vzz_1e21_V_per_m2": -2.36, "asymmetry": 0.08, "isotope": "61Ni", "quadrupole_coupling_size_MHz": 9.23, "highest_NQR_line_MHz": 4.62}, "Ni3": {"Vzz_1e21_V_per_m2": -1.58, "asymmetry": 0.85, "isotope": "61Ni", "quadrupole_coupling_size_MHz": 6.2, "highest_NQR_line_MHz": 3.45}, "Ni4": {"Vzz_1e21_V_per_m2": -1.63, "asymmetry": 0.28, "isotope": "61Ni", "quadrupole_coupling_size_MHz": 6.37, "highest_NQR_line_MHz": 3.23}, "Ni5": {"Vzz_1e21_V_per_m2": -0.71, "asymmetry": 0.72, "isotope": "61Ni", "quadrupole_coupling_size_MHz": 2.78, "highest_NQR_line_MHz": 1.5}, "Ni6": {"Vzz_1e21_V_per_m2": 2.38, "asymmetry": 0.02, "isotope": "61Ni", "quadrupole_coupling_size_MHz": 9.32, "highest_NQR_line_MHz": 4.66}, "Ni7": {"Vzz_1e21_V_per_m2": -2.33, "asymmetry": 0.39, "isotope": "61Ni", "quadrupole_coupling_size_MHz": 9.11, "highest_NQR_line_MHz": 4.67}, "Ni8": {"Vzz_1e21_V_per_m2": -2.12, "asymmetry": 0.63, "isotope": "61Ni", "quadrupole_coupling_size_MHz": 8.32, "highest_NQR_line_MHz": 4.43}, "Si1": {"Vzz_1e21_V_per_m2": -2.93, "asymmetry": 0.84}, "Si2": {"Vzz_1e21_V_per_m2": 1.27, "asymmetry": 0.63}, "Si3": {"Vzz_1e21_V_per_m2": 1.46, "asymmetry": 0.69}, "Si4": {"Vzz_1e21_V_per_m2": -0.95, "asymmetry": 0.27}, "Si5": {"Vzz_1e21_V_per_m2": -2.96, "asymmetry": 0.92}, "Si6": {"Vzz_1e21_V_per_m2": 3.56, "asymmetry": 0.26}, "Si7": {"Vzz_1e21_V_per_m2": 2.58, "asymmetry": 0.29}}}, "ground_state": {"method": "r²SCAN", "program": "our DFT code", "energy_above_hull_meV_per_atom": 0, "magnetic_order": "none"}, "notes_on_the_results": {"notes": ["The gradient at Ni1, Ni2, Ni3, Ni4, Ni5, Ni6, Ni7 and Ni8 is less sure than the known error says. In our repeats of gradients over 0.3 × 10²¹ V/m² that passed our other checks, our DFT code's and VASP's sizes differed by over a quarter at 17 of 48 sites of Ni and 12 of 44 of Ir, against 4% of all others.", "At Ni1, Ni2, Ni3, Ni4, Ni5, Ni6, Ni7, Ni8, Si1, Si2, Si3, Si4, Si5, Si6 and Si7, a coarser mesh of k-points may change the gradient by up to a quarter, or by 0.04 × 10²¹ V/m² where it is small.", "Where the asymmetry is near 1, Vzz's sign and axis say little."]}, "run_times": {"this_property": ["Our DFT code, r²SCAN single point with electric field gradients, 2 runs (70 atoms): 2.2 min (135 k-points) and 2.3 min (72 k-points) on 16 vCPUs (AMD EPYC)."]}}